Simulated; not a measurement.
{"formula": "RuIrO4", "space_group": "Cmmm", "property": "relaxed structure and formation energy", "method": {"name": "r²SCAN", "program": "our DFT code", "known_error": "On oxides and halides in our tests, it missed measured formation enthalpies by 0.07 eV per atom and volumes by 1% on average. Its competing phases and elements may have used one too. Put on one zero, their energies agreed within 0.13 meV per atom in nine of ten, but about one magnetic run in fifty ended in another state."}, "notes": ["A learned potential took the relaxation's first steps, and DFT finished it. No distortion of lower symmetry was looked for, except any that an order of spins or orbitals brings, so the crystal may be unstable against one.", "The values with spin–orbit coupling rest on a further run, with no atom moved and the spins started along c. All the others leave it out. In our tests on six compounds, our DFT code and VASP differed by 0.01 eV per atom on average in the coupling's effect on the formation energy.", "The hull is built from a list of measured and predicted phases of these elements, in the same method. Most of those were relaxed by a learned potential and then loosely by DFT, which in a few left the potential's cell as it was.", "In our tests the cohesive energies of 22 transition metals missed by 0.4 eV per atom on average, and a compound carries its elements' errors in proportion.", "The states at the Fermi level are averaged over about 0.1 eV.", "A label such as O1 counts that element's sites, in the structure's order.", "The formation energy is relative to hcp Ru, fcc Ir and O₂ molecules.", "Without a U, r²SCAN can turn an insulating oxide or halide with moments into a metal.", "The magnetic orders were compared without spin–orbit coupling, which is strong on Ru, and can change which is lowest.", "r²SCAN can give a metal moments that are too large, or that the real one lacks, and can choose the wrong order."], "structure": {"cell": {"a": 6.348, "b": 6.344, "c": 3.137}, "sites": [["Ru", "2a", 0, 0, 0], ["Ir", "2c", 0.5, 0, 0.5], ["O", "4h", 0.1919, 0, 0.5], ["O", "4i", 0, 0.307, 0]], "relaxed_in": "r²SCAN", "before_relaxation": {"source": "a calculated one from the Open Quantum Materials Database", "space_group": "Cmmm", "cell": {"a": 6.355, "b": 6.363, "c": 3.161}, "sites": [["Ru", "2a", 0, 0, 0], ["Ir", "2c", 0.5, 0, 0.5], ["O", "4h", 0.1919, 0, 0.5], ["O", "4i", 0, 0.3075, 0]]}}, "values": {"formation_energy_eV_per_atom": -1.082, "energy_above_hull_meV_per_atom": 0, "cohesive_energy_eV_per_atom": 5.21, "band_gap_eV": 0.0, "states_at_fermi_level_per_eV_per_atom": 0.35, "unenhanced_sommerfeld_coefficient_mJ_per_K2_per_mol_of_atoms": 0.81, "density_g_per_cm3": 9.39, "volume_Å3_per_atom": 10.53, "magnetic_order": "antiferromagnetic", "kind_of_order_is_decided_in_this_method": true, "net_moment_μB_per_formula_unit": 0.0, "formation_energy_with_spin_orbit_eV_per_atom": -1.098, "band_gap_with_spin_orbit_eV": 0.0, "states_at_fermi_level_with_spin_orbit_per_eV_per_atom": 0.35, "dimensions_of_bonding": 3, "is_polar": false, "nearest_neighbours_Å": {"Ru–O": 1.95, "Ir–O": 1.96}, "neighbours": {"Ru": "6 O (2 at 1.95 and 4 at 1.99 Å) [RuO₆ octahedron, angles 76 to 104°]", "Ir": "6 O (2 at 1.96 and 4 at 1.99 Å) [IrO₆ octahedron, angles 76 to 104°]", "O1": "1 Ir at 1.96 Å and 2 Ru at 1.99 Å", "O2": "1 Ru at 1.95 Å and 2 Ir at 1.99 Å"}, "shortest_distances_of_other_pairs_Å": {"Ru–Ru": 3.14, "Ir–Ir": 3.14, "Ru–Ir": 3.54}, "lowest_mixture_of_other_formulas": [{"formula": "Ru2IrO6", "space_group": "P4_2/mnm", "share_of_atoms": 0.75, "formation_energy_eV_per_atom": -1.121, "structure_is_from": "our own calculations"}, {"formula": "IrO2", "space_group": "P4_2/mnm", "share_of_atoms": 0.25, "formation_energy_eV_per_atom": -0.949, "structure_is_from": "the Materials Project"}], "energy_above_that_mixture_meV_per_atom": -4}, "notes_on_the_results": {"notes": ["Through its 6 O, Ru shares edges with 2 Ru, and corners with 8 Ir. Through its 6 O, Ir shares edges with 2 Ir, and corners with 8 Ru.", "Another structure of this formula, one from OQMD in space group I4_1md, lies 3 meV per atom below the crystal, which counts as a tie, and has nearly the same volume."]}, "run_times": {"relaxation_and_ground_state": ["The learned potential PET-MAD, first guess at the structure, which DFT may not use (6 atoms): 13 s on 4 vCPUs (AMD EPYC).", "Our DFT code, r²SCAN single point, 14 runs: from 5 s (6 atoms, 144 k-points, spin-polarised) to 64 s (12 atoms, 720 k-points, spin-polarised) on 4 vCPUs, summing to 4.2 min.", "Our DFT code, r²SCAN relaxation, 2 runs (6 atoms, 600 k-points, spin-polarised, 6 steps): 17 to 30 s each on 4 vCPUs.", "Our DFT code, r²SCAN relaxation, 2 runs (spin-polarised, 6 steps): 4 s (12 atoms, 288 k-points) and 4 s (6 atoms, 1,440 k-points) on one H100 GPU.", "Our DFT code, r²SCAN single point with band energies (12 atoms, 720 k-points, bands at 476 k-points, spin-polarised): 21 s on 16 vCPUs (AMD EPYC).", "Our DFT code, r²SCAN single point with density of states (12 atoms, 189 k-points, 1,512-point k-mesh for the density of states, spin-polarised): 3 s on one H100 GPU.", "Our DFT code, r²SCAN+SOC single point with density of states (12 atoms, 189 k-points, 1,512-point k-mesh for the density of states): 99 s on 16 vCPUs (AMD EPYC).", "Together these used 53 vCPU-minutes and 12 s of an H100."]}}